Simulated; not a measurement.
{"material": "amorphous Zr₀.₉Ti₀.₁O₂ on monolayer MoSe₂", "family": "amorphous insulators on monolayer channels", "design": {"channel": "MoSe2", "host": "Zr", "guest": "Ti", "share": 0.1, "nitrogen": 0}, "what": "one periodic stack of amorphous Zr₀.₉Ti₀.₁O₂ and monolayer MoSe₂, with two interfaces", "formula": "Mo12Ti4Zr36H8O84Se24", "method": "A stack is periodic, with one perfect trigonal prismatic sheet of 12 formula units between the two faces of a film of the insulator. The film was melted and quenched alone by the learned potential PET-MAD, with every mass set to 25 u, and four hydrogens on each face, which extra anions balance (two H₂O in an oxide). Restraints kept it within 21 Å, the anions apart, and each hydrogen on an anion near its face. That potential, with D3's dispersion, laid the sheet on the film and set the stack's height. Then r²SCAN+rVV10 relaxed its atoms for up to about eight steps at Γ, and r²SCAN at one other k-point lined up the sheet and the film's middle by the potentials at their atoms. The insulator's edges are medians over 6 cells of the glass alone, which PET-MAD quenched and r²SCAN relaxed. They are from PBE0 with 1/ε∞ of exact exchange, in one snapshot of PET-MAD's zero-point and 300 K vibrations. The sheet is cut from the 2H crystal, as r²SCAN+rVV10 relaxes that. Its edges are the free sheet's in HSE06, each moved as spin–orbit coupling moves r²SCAN's. The code is our DFT code, but for the crystal, the spin–orbit shifts and the glass's ε∞, which are VASP's.", "check_against_measurements": {"summary": "This method failed its check, against 20 barriers for holes by photoemission on MoS₂ and WS₂ of one or more layers. A change of insulator was 1.31 eV off (root mean square), where 0.5 was allowed and predicting no change gives 1.28. The values were 1.0 eV off, and the worst, one each of TiO₂ and ZnO, 2.5 eV. Three changes of channel on silica were 0.95 eV off, against 0.57. Six conduction edges by internal photoemission were from 0.4 eV too low to 1.4 eV too high. These figures are from before hydrogen was tethered to the anions in the melt. The channel's gap, which the barrier for electrons subtracts, is unchecked, as are the density, the permittivity and the bonds.", "properties": {}}, "caveats": ["The barriers rest on the dipoles of the film's faces, which the potential and the assumed amount of hydrogen set, and the standard errors leave that out. The potential feels no long-range field, and nothing keeps a film unpolarised. So a stack's barriers are for the film's middle, between faces whose own can differ by 2 eV. An insulator that is grown on a sheet may meet it quite differently, and its screening of the sheet's gap isn't included.", "A stack has a gap if r²SCAN gives it over 0.3 eV at its one k-point. The others are averaged in, and the mean is unsound if they are the majority.", "By our own rule, a cell is partly crystallised if its cations' strongest Bragg peak is over half a perfect crystal's. Glassy ones have 0.15 to 0.4 of it, and some lie between.", "The hybrid's gaps of these glasses can miss those of real films by about 2 eV either way. Silica's is 9.9 eV against a measured 8.9 (Afanas'ev and Stesmans, 2000).", "The quick quench leaves defects in some films, such as molecules of water, or silicon with under four anions."], "this_stack": {"electron_barrier_ev": 0.919, "hole_barrier_ev": 2.809, "r2scan_gap_at_one_k_point_ev": 1.479}, "mean_of_all_stacks": {"electron_barrier_ev": 1.371, "hole_barrier_ev": 2.355, "percent_with_a_gap": 100.0}, "partly_crystallised": false, "strongest_bragg_peak_of_the_cations": 0.237, "closest_pair_across_without_hydrogen": {"atoms": "Se–O", "angstrom": 2.8}, "hydrogens_on_no_anion": 0, "oxygens_with_two_or_more_hydrogens": 0, "quench_ps": 14.1, "structure_from_learned_potential": {"lattice_angstrom": [[11.46, 0.0, 0.0], [-5.73, 9.924, 0.0], [0.0, 0.0, 24.824]], "sites_fractional": [["Mo", 0.1699, 0.662, 0.0624], ["Se", 0.8362, 0.3278, 0.9961], ["Se", 0.8378, 0.3281, 0.13], ["Mo", 0.3376, 0.9955, 0.0637], ["Se", 0.003, 0.6623, 0.9964], ["Se", 0.0045, 0.662, 0.1294], ["Mo", 0.1714, 0.1624, 0.0633], ["Se", 0.8365, 0.8275, 0.9976], ["Se", 0.8397, 0.8302, 0.1315], ["Mo", 0.3387, 0.4949, 0.0634], ["Se", 0.0037, 0.1602, 0.9966], ["Se", 0.0048, 0.1628, 0.1299], ["Mo", 0.5045, 0.8277, 0.0643], ["Se", 0.1717, 0.4949, 0.9961], ["Se", 0.1682, 0.4937, 0.1275], ["Mo", 0.5048, 0.3286, 0.0639], ["Se", 0.1712, 0.9953, 0.9969], ["Se", 0.1709, 0.9959, 0.1301], ["Mo", 0.6731, 0.6618, 0.0657], ["Se", 0.339, 0.3292, 0.9965], ["Se", 0.3374, 0.3286, 0.1303], ["Mo", 0.8379, 0.9948, 0.064], ["Se", 0.5089, 0.6618, 0.9994], ["Se", 0.503, 0.6611, 0.1313], ["Mo", 0.671, 0.1619, 0.0635], ["Se", 0.3386, 0.8294, 0.9971], ["Se", 0.3358, 0.8273, 0.1301], ["Mo", 0.8374, 0.4945, 0.0634], ["Se", 0.5042, 0.1619, 0.997], ["Se", 0.5043, 0.1616, 0.1302], ["Mo", 0.0041, 0.8289, 0.0635], ["Se", 0.6708, 0.4962, 0.9975], ["Se", 0.6718, 0.4934, 0.1314], ["Mo", 0.0022, 0.3269, 0.0625], ["Se", 0.6707, 0.9937, 0.9974], ["Se", 0.6709, 0.9953, 0.1306], ["O", 0.295, 0.4336, 0.436], ["O", 0.9923, 0.4956, 0.3874], ["O", 0.1217, 0.8572, 0.3422], ["O", 0.5927, 0.5903, 0.4669], ["Zr", 0.279, 0.9517, 0.5726], ["O", 0.6518, 0.8007, 0.6614], ["O", 0.8339, 0.4238, 0.7573], ["O", 0.714, 0.3651, 0.4471], ["Zr", 0.2635, 0.6552, 0.5316], ["Zr", 0.5646, 0.854, 0.5987], ["Zr", 0.0272, 0.7656, 0.6908], ["O", 0.2048, 0.5756, 0.8018], ["Zr", 0.9842, 0.0634, 0.7101], ["Zr", 0.2139, 0.5564, 0.4042], ["O", 0.5651, 0.1981, 0.5968], ["O", 0.2396, 0.2217, 0.4949], ["O", 0.9738, 0.6512, 0.6214], ["O", 0.8463, 0.9106, 0.754], ["O", 0.9156, 0.5531, 0.522], ["O", 0.4036, 0.6644, 0.902], ["O", 0.8598, 0.653, 0.3609], ["O", 0.1374, 0.6751, 0.7167], ["O", 0.9898, 0.5795, 0.8644], ["O", 0.9969, 0.0704, 0.6315], ["O", 0.5807, 0.7891, 0.3485], ["Zr", 0.4286, 0.7062, 0.2878], ["Zr", 0.5892, 0.2458, 0.5125], ["O", 0.3531, 0.5618, 0.3475], ["O", 0.4217, 0.8728, 0.5438], ["O", 0.6379, 0.2058, 0.7172], ["O", 0.3657, 0.7084, 0.6239], ["Zr", 0.2884, 0.113, 0.7447], ["Zr", 0.6575, 0.3983, 0.7226], ["O", 0.8138, 0.0864, 0.3498], ["O", 0.6546, 0.216, 0.8333], ["O", 0.2806, 0.9235, 0.4308], ["Zr", 0.2953, 0.497, 0.6286], ["O", 0.1599, 0.7604, 0.536], ["Ti", 0.4303, 0.9315, 0.4675], ["O", 0.261, 0.3143, 0.603], ["Zr", 0.02, 0.6471, 0.3315], ["Zr", 0.6855, 0.9459, 0.3962], ["O", 0.423, 0.8806, 0.2862], ["O", 0.5442, 0.957, 0.6652], ["Ti", 0.9831, 0.7434, 0.5322], ["Zr", 0.9084, 0.4222, 0.465], ["Zr", 0.4689, 0.0222, 0.8093], ["O", 0.4727, 0.2884, 0.4497], ["Zr", 0.945, 0.4766, 0.596], ["O", 0.6201, 0.75, 0.7971], ["O", 0.8253, 0.7148, 0.6887], ["O", 0.2958, 0.123, 0.6046], ["O", 0.8132, 0.2971, 0.5351], ["O", 0.0987, 0.3443, 0.3752], ["Zr", 0.124, 0.1294, 0.5712], ["O", 0.7366, 0.9488, 0.4798], ["O", 0.3978, 0.8558, 0.8442], ["O", 0.963, 0.7026, 0.7693], ["Zr", 0.1008, 0.2341, 0.4404], ["O", 0.2251, 0.7016, 0.3519], ["O", 0.9293, 0.7751, 0.4676], ["O", 0.6516, 0.5222, 0.7729], ["Zr", 0.4506, 0.3176, 0.6221], ["O", 0.8204, 0.1071, 0.7095], ["O", 0.3452, 0.7273, 0.457], ["O", 0.5419, 0.4575, 0.3507], ["O", 0.1014, 0.9653, 0.7114], ["O", 0.7357, 0.3055, 0.3424], ["O", 0.9826, 0.6148, 0.2552], ["Zr", 0.2928, 0.1134, 0.4358], ["O", 0.3, 0.3509, 0.281], ["Zr", 0.3387, 0.9179, 0.3478], ["O", 0.8558, 0.3363, 0.6497], ["O", 0.5016, 0.9414, 0.3977], ["O", 0.8245, 0.7223, 0.5624], ["O", 0.7638, 0.8128, 0.408], ["O", 0.0993, 0.9412, 0.5495], ["O", 0.665, 0.4582, 0.6466], ["O", 0.2594, 0.2314, 0.3827], ["Zr", 0.7847, 0.7147, 0.7873], ["O", 0.1283, 0.5041, 0.5895], ["Zr", 0.3319, 0.8069, 0.6934], ["O", 0.9869, 0.1585, 0.5196], ["O", 0.2648, 0.5667, 0.2462], ["O", 0.356, 0.5416, 0.5411], ["Zr", 0.6867, 0.1591, 0.6434], ["O", 0.1529, 0.1967, 0.7516], ["Zr", 0.9597, 0.8635, 0.3807], ["O", 0.86, 0.8543, 0.3138], ["Zr", 0.6543, 0.8895, 0.7373], ["O", 0.4231, 0.1287, 0.3657], ["O", 0.2265, 0.8672, 0.6439], ["O", 0.5248, 0.3774, 0.5465], ["Ti", 0.35, 0.3963, 0.3496], ["O", 0.8962, 0.2381, 0.443], ["O", 0.3604, 0.124, 0.815], ["O", 0.0654, 0.0412, 0.4243], ["Zr", 0.6853, 0.6918, 0.3289], ["O", 0.6466, 0.0241, 0.788], ["O", 0.9882, 0.332, 0.7913], ["Zr", 0.0234, 0.5613, 0.7871], ["O", 0.4829, 0.5185, 0.6379], ["Zr", 0.5895, 0.3166, 0.3787], ["O", 0.394, 0.0744, 0.5053], ["O", 0.7225, 0.0496, 0.5808], ["O", 0.6147, 0.0886, 0.4819], ["O", 0.4428, 0.7693, 0.7443], ["O", 0.1168, 0.5057, 0.479], ["O", 0.8351, 0.7236, 0.8628], ["Zr", 0.7915, 0.2246, 0.7697], ["O", 0.5736, 0.6667, 0.2646], ["Zr", 0.1904, 0.3935, 0.7744], ["O", 0.2131, 0.4518, 0.6995], ["Zr", 0.9023, 0.2872, 0.3465], ["O", 0.3636, 0.4788, 0.8097], ["O", 0.3569, 0.9714, 0.7384], ["Ti", 0.8055, 0.1226, 0.5126], ["O", 0.9846, 0.3772, 0.2775], ["Zr", 0.7393, 0.7614, 0.4917], ["Zr", 0.6916, 0.6569, 0.629], ["Zr", 0.4221, 0.4412, 0.4954], ["O", 0.623, 0.7422, 0.5597], ["Zr", 0.4136, 0.6734, 0.8219], ["O", 0.4413, 0.2716, 0.7047], ["H", 0.2888, 0.414, 0.2582], ["H", 0.9597, 0.5273, 0.241], ["H", 0.2331, 0.5753, 0.2113], ["H", 0.0795, 0.4203, 0.2679], ["H", 0.6571, 0.2939, 0.849], ["H", 0.0534, 0.5868, 0.8913], ["H", 0.402, 0.7432, 0.9144], ["H", 0.8953, 0.6917, 0.874]]}, "structure_after_r2scan": {"lattice_angstrom": [[11.46, 0.0, 0.0], [-5.73, 9.924, 0.0], [0.0, 0.0, 24.824]], "sites_fractional": [["Mo", 0.2279, 0.685, 0.0582], ["Se", 0.8928, 0.3505, 0.9917], ["Se", 0.8939, 0.3507, 0.126], ["Mo", 0.3942, 0.0189, 0.0596], ["Se", 0.0608, 0.6858, 0.9922], ["Se", 0.0626, 0.6853, 0.1252], ["Mo", 0.2282, 0.1856, 0.059], ["Se", 0.8943, 0.8512, 0.9925], ["Se", 0.8957, 0.8524, 0.1272], ["Mo", 0.3961, 0.5182, 0.0583], ["Se", 0.0603, 0.1833, 0.9919], ["Se", 0.0611, 0.1849, 0.126], ["Mo", 0.5615, 0.8508, 0.0592], ["Se", 0.2266, 0.516, 0.9917], ["Se", 0.2272, 0.5169, 0.1232], ["Mo", 0.5611, 0.3517, 0.0592], ["Se", 0.2278, 0.0187, 0.9922], ["Se", 0.2278, 0.0193, 0.1264], ["Mo", 0.7299, 0.6853, 0.0603], ["Se", 0.3952, 0.3517, 0.9915], ["Se", 0.3947, 0.3522, 0.126], ["Mo", 0.8943, 0.0174, 0.0595], ["Se", 0.566, 0.6851, 0.993], ["Se", 0.5607, 0.6843, 0.1263], ["Mo", 0.727, 0.1843, 0.0591], ["Se", 0.3954, 0.854, 0.9929], ["Se", 0.3938, 0.8503, 0.1259], ["Mo", 0.8943, 0.5175, 0.059], ["Se", 0.5605, 0.185, 0.9923], ["Se", 0.5609, 0.1851, 0.1263], ["Mo", 0.0612, 0.8526, 0.0594], ["Se", 0.7281, 0.5189, 0.9924], ["Se", 0.7283, 0.5173, 0.1266], ["Mo", 0.0588, 0.3494, 0.0585], ["Se", 0.7277, 0.0175, 0.9922], ["Se", 0.7273, 0.0177, 0.1262], ["O", 0.2763, 0.4253, 0.4378], ["O", 0.9775, 0.492, 0.3929], ["O", 0.107, 0.8444, 0.3434], ["O", 0.5751, 0.5811, 0.4679], ["Zr", 0.2636, 0.9436, 0.5738], ["O", 0.6365, 0.7921, 0.662], ["O", 0.8187, 0.4153, 0.7585], ["O", 0.6969, 0.3595, 0.4504], ["Zr", 0.2475, 0.6463, 0.5335], ["Zr", 0.5494, 0.8458, 0.5998], ["Zr", 0.0126, 0.7592, 0.6926], ["O", 0.1886, 0.5666, 0.8043], ["Zr", 0.9686, 0.0566, 0.7111], ["Zr", 0.1956, 0.5495, 0.4063], ["O", 0.5493, 0.1896, 0.5985], ["O", 0.2231, 0.214, 0.4965], ["O", 0.9595, 0.6455, 0.623], ["O", 0.8303, 0.9042, 0.7548], ["O", 0.8979, 0.5454, 0.5248], ["O", 0.4146, 0.6681, 0.9018], ["O", 0.8443, 0.6406, 0.3595], ["O", 0.1237, 0.6693, 0.7187], ["O", 0.9628, 0.5662, 0.8652], ["O", 0.9804, 0.0613, 0.6322], ["O", 0.5675, 0.7805, 0.349], ["Zr", 0.4123, 0.6971, 0.2898], ["Zr", 0.5723, 0.2386, 0.5148], ["O", 0.3383, 0.556, 0.3508], ["O", 0.4062, 0.865, 0.5451], ["O", 0.6227, 0.197, 0.7185], ["O", 0.3506, 0.7012, 0.6252], ["Zr", 0.2737, 0.106, 0.746], ["Zr", 0.6437, 0.3909, 0.7232], ["O", 0.8022, 0.0852, 0.3497], ["O", 0.6397, 0.2093, 0.8345], ["O", 0.2661, 0.9136, 0.4322], ["Zr", 0.2796, 0.489, 0.6306], ["O", 0.1439, 0.7523, 0.5376], ["Ti", 0.4162, 0.923, 0.4684], ["O", 0.2425, 0.3054, 0.6059], ["Zr", 0.0006, 0.6278, 0.3269], ["Zr", 0.6737, 0.9387, 0.3953], ["O", 0.4108, 0.8729, 0.2893], ["O", 0.5305, 0.9487, 0.6666], ["Ti", 0.9676, 0.7368, 0.5336], ["Zr", 0.8921, 0.4167, 0.4675], ["Zr", 0.4528, 0.014, 0.8111], ["O", 0.4557, 0.2811, 0.4517], ["Zr", 0.93, 0.4705, 0.5981], ["O", 0.6042, 0.742, 0.7962], ["O", 0.8104, 0.7081, 0.6897], ["O", 0.2793, 0.1151, 0.6051], ["O", 0.799, 0.2887, 0.5368], ["O", 0.0839, 0.3377, 0.376], ["Zr", 0.1076, 0.1219, 0.572], ["O", 0.7196, 0.9407, 0.479], ["O", 0.3793, 0.8456, 0.8441], ["O", 0.9468, 0.6936, 0.7699], ["Zr", 0.0855, 0.2237, 0.4409], ["O", 0.2085, 0.6905, 0.3515], ["O", 0.9143, 0.7647, 0.4681], ["O", 0.6357, 0.514, 0.7728], ["Zr", 0.4332, 0.3091, 0.6238], ["O", 0.8031, 0.0994, 0.7097], ["O", 0.3284, 0.719, 0.4583], ["O", 0.5241, 0.449, 0.3524], ["O", 0.0852, 0.9584, 0.7129], ["O", 0.7225, 0.3009, 0.347], ["O", 0.9624, 0.6469, 0.2519], ["Zr", 0.2763, 0.1037, 0.437], ["O", 0.2806, 0.3446, 0.2833], ["Zr", 0.3197, 0.9073, 0.3488], ["O", 0.8378, 0.3305, 0.6516], ["O", 0.4888, 0.9329, 0.3994], ["O", 0.8086, 0.7154, 0.5632], ["O", 0.75, 0.8033, 0.4087], ["O", 0.0828, 0.9331, 0.5507], ["O", 0.6495, 0.4507, 0.6472], ["O", 0.244, 0.2263, 0.3854], ["Zr", 0.7675, 0.7068, 0.7878], ["O", 0.1136, 0.4978, 0.5921], ["Zr", 0.3163, 0.799, 0.6948], ["O", 0.9692, 0.1482, 0.5191], ["O", 0.243, 0.5574, 0.249], ["O", 0.3396, 0.5324, 0.5426], ["Zr", 0.672, 0.1508, 0.6454], ["O", 0.138, 0.1898, 0.7524], ["Zr", 0.9475, 0.8495, 0.3812], ["O", 0.8471, 0.8483, 0.3156], ["Zr", 0.6387, 0.8835, 0.7373], ["O", 0.4069, 0.1205, 0.3683], ["O", 0.2124, 0.8611, 0.6452], ["O", 0.5075, 0.3697, 0.5483], ["Ti", 0.3329, 0.3904, 0.3514], ["O", 0.8792, 0.2329, 0.4425], ["O", 0.3447, 0.1164, 0.816], ["O", 0.0539, 0.0305, 0.4246], ["Zr", 0.6742, 0.6841, 0.3284], ["O", 0.6308, 0.0157, 0.7893], ["O", 0.9722, 0.3236, 0.7926], ["Zr", 0.0073, 0.5535, 0.7895], ["O", 0.4672, 0.5106, 0.6391], ["Zr", 0.5727, 0.311, 0.3814], ["O", 0.3778, 0.066, 0.5063], ["O", 0.7071, 0.0414, 0.5814], ["O", 0.5999, 0.082, 0.4846], ["O", 0.4277, 0.7616, 0.7448], ["O", 0.1011, 0.4986, 0.482], ["O", 0.8177, 0.7134, 0.863], ["Zr", 0.7759, 0.217, 0.772], ["O", 0.5551, 0.6559, 0.2658], ["Zr", 0.175, 0.3854, 0.7765], ["O", 0.1984, 0.4464, 0.7015], ["Zr", 0.8885, 0.2852, 0.3508], ["O", 0.3503, 0.4722, 0.8094], ["O", 0.3428, 0.9649, 0.7396], ["Ti", 0.7871, 0.1144, 0.5134], ["O", 0.9836, 0.4337, 0.292], ["Zr", 0.723, 0.7525, 0.4919], ["Zr", 0.6762, 0.6485, 0.63], ["Zr", 0.4046, 0.4318, 0.4964], ["O", 0.6069, 0.7349, 0.5597], ["Zr", 0.4002, 0.6662, 0.8226], ["O", 0.4275, 0.2634, 0.7055], ["H", 0.2626, 0.4058, 0.2618], ["H", 0.9409, 0.587, 0.2217], ["H", 0.2289, 0.5543, 0.2104], ["H", 0.0701, 0.462, 0.2733], ["H", 0.6425, 0.2865, 0.8513], ["H", 0.0147, 0.5768, 0.8973], ["H", 0.4116, 0.7468, 0.9141], ["H", 0.8698, 0.6713, 0.8739]]}, "definitions": "The barrier for holes is the channel's valence edge less the insulator's, and that for electrons is the insulator's conduction edge less the channel's. By our own rule, the glass's valence edge passes over one filled level for every 20 anions, which in oxides usually puts it 0.2 to 0.7 eV under the highest, and with nitrogen can put it further. Its conduction edge passes over up to as many empty levels that are spread over fewer than ten atoms.", "run_times": ["r²SCAN and HSE06 on the channel in our DFT code, 2 runs (3 to 12 atoms): 10 to 58 s each on 16 vCPUs (AMD EPYC).", "melt, quench and vibrations of the glass with PET-MAD, 6 runs (99 atoms): 1,673 to 2,534 s each on 4 vCPUs (AMD EPYC, Intel Xeon).", "r²SCAN relaxation of the glass in our DFT code, 6 runs (99 atoms): 88 to 442 s each on 16 vCPUs (AMD EPYC, Intel Xeon).", "levels of the glass in our DFT code, once with HSE06 and twice with dielectric-dependent PBE0, 6 runs (99 atoms): 208 to 513 s each on 16 vCPUs (AMD EPYC, Intel Xeon).", "melt and quench of the film with PET-MAD, 16 runs (132 atoms): 1,542 to 2,679 s each on 4 vCPUs (AMD EPYC).", "relaxation of the sheet on the film with PET-MAD and D3, 16 runs (168 atoms): 608 to 863 s each on 4 vCPUs (AMD EPYC).", "r²SCAN+rVV10 relaxation of the stack in our DFT code, 16 runs (168 atoms): 90 to 227 s each on 16 vCPUs (AMD EPYC, Intel Xeon)."]}